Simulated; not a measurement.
{"property": "XPS core-level shifts at a defect", "host": "monoclinic HfO₂", "formula": "HfO2", "space_group": "P2_1/c", "defect": "Mg on a site of Hf next to an interstitial Cu", "symbol": "Mg_Hf–Cu_i(+1)", "charge": 1, "series": ["Core-level shifts of Mg in monoclinic HfO₂", "Core-level shifts of the host's atoms around a guest on a site of Hf next to an interstitial Cu in monoclinic HfO₂"], "method": "Every value is calculated by DFT, and not measured, in the plane-wave PAW program VASP 6.6.1. The cell has 144 sites, on a lattice from r²SCAN in our DFT code, with one mean-value k-point, a cutoff of 410 eV, a finer grid for the density than usual and the PAW files Cu, Hf_sv_GW, Mg_GW and O. The start is the lowest state of this charge in an earlier search of many sites, shapes and spins, in r²SCAN and HSE06. Its relaxation is in the meta-GGA r²SCAN, as a closed shell. That state's bonds, charges and core levels are used to choose at most three atoms, within 5.5 Å of the defect. On that structure, r²SCAN, the screened hybrid HSE06 and the GGA PBEsol give each one's binding energy as the difference of two total energies (ΔSCF), without and with a whole core hole. Its electron leaves the cell, the valence electrons relax, and the atoms and the other core electrons are held. The hole has no spin, and there is no spin–orbit coupling. Such an energy holds a constant of the PAW file, so only its shift is given, from a reference in the same supercell. Our own code aligns each cell with the perfect one by its far atoms' core levels, and takes out the potential of a charged defect's images, as Kumagai and Oba's point charges (Phys. Rev. B 89, 195205) in the crystal's calculated static permittivity. Bader charges are from critic2, with the smooth valence density summed in the whole density's basins, so they can differ from all-electron ones. The warm-ups start from neutral atoms' density, which in a charged cell draws a harmless warning from VASP's mixer (BRMIX).", "definitions": "A positive shift is to a higher binding energy. It's that between two peaks of one sample, with one Fermi level, in the limit of few defects. A defect that moves the Fermi level also moves all the peaks together, which isn't counted. A charged defect's own potential is counted, with no screening by free carriers or by a nearby defect of the other sign. The initial-state part is from the Kohn–Sham core level in the ground state, and the screening part is the rest, which is negative where the electrons screen the hole better than at the reference. The final state is the one that an SCF with a closed shell reached, and there are no satellites, widths or intensities. Few atoms lie beside a dilute defect, so a shift doesn't show that its peak could be seen. A small v is a vacancy.", "lab_check": "This method missed its lab check, whose mark was a mean miss of 25%. On 36 shifts of a host's atom with one or two known bonds changed, r²SCAN's mean miss was 0.63 eV, or 56% of the measured shifts' mean size (59% in HSE06 and 52% in PBEsol). Of the 34 that were measured at 0.3 eV or more, it gave 33 the right sign and 1 almost no shift, but it gave the smaller shift of Si–H in silicon the wrong sign. All are lines of O, C, Si, Ge or As, so no metal's line was checked, and none was measured at a lone defect in a bulk crystal. They are of the same bond at a surface, at an interface or in a film, where its strain, screening and charge differ. Our shift was too large in 13 of the 14 where our defect was charged (mostly O–H), and too small in 15 of the 22 where it was neutral. On 6 shifts between two forms of a guest, mostly in heavily doped or implanted samples, r²SCAN's mean miss was 2.55 eV (89%), with every sign right. Most of that miss is from two shifts in SiO₂ between forms of opposite charge, which it made about 2.5 times too large.", "known_error": "In our tests in r²SCAN, a cell about twice as large moved 35 shifts at 16 charged defects by a mean 0.02 eV (1.5% of their mean size) and at most 0.08, and 12 shifts at 6 neutral ones by a mean 0.04 eV (6%) and at most 0.15, at a deep defect in silicon. A cutoff of 600 eV with harder PAW files for the light elements moved 20 shifts by a mean 0.01 eV (0.7%). Like atoms' core levels in the perfect cells differ by up to 0.04 eV, and mostly by under 0.01, so a shift of under 0.1 eV means little. Searching 61 defects again, with three times the random moves, found a lower state at 7 of their 183 stable charges (4%).", "notes": ["In our test on one pair of gas molecules, the frozen core of this PAW file for Mg made the Mg 2p shift 13% larger than all-electron ΔSCF's in PySCF."], "lines": [{"line": "Mg 2p", "atom": "Mg1", "which": "the defect's own Mg", "neighbours_in_r²SCAN": "7 O at 2.02 to 2.58 Å and 1 Cu at 2.51 Å", "Bader_charge_in_r²SCAN_e": 1.7, "against": "the line of Mg_Hf(-2) in the same crystal", "shift_eV": {"r²SCAN": 0.62, "HSE06": 0.67, "PBEsol": 0.55}, "agreement_between_methods": "The three methods agree on the sign. They span 0.12 eV, or 20% of their mean size.", "parts_in_r²SCAN_eV": {"initial_state": 0.74, "screening": -0.12}, "alignment_and_images_included_in_r²SCAN_eV": 0.64, "reference_sites_in_r²SCAN": [{"neighbours": "7 O at 2.01 to 2.49 Å", "Bader_charge_e": 1.71}]}, {"line": "Cu 2p", "atom": "Cu2", "which": "the defect's own Cu", "neighbours_in_r²SCAN": "4 O at 1.82 to 1.85 Å, 1 Mg at 2.51 Å and 1 Hf at 2.64 Å", "Bader_charge_in_r²SCAN_e": 1.15, "against": "the line of Cu_Hf(-3) in the same crystal", "no_value": {"r²SCAN": "With the core hole, the far atoms feel about half of the usual charge or less, by a rough test of ours. So unless a filled defect level is only polarised, the valence band may have given the defect much of an electron, leaving a hole spread over the cell, whose energy this cell can't give."}}, {"line": "O 1s", "atom": "O3", "which": "the O whose bonds the defect changes most, or one of several such, which is on or near a site of its own, 1.8 Å from the nearest part of the defect", "neighbours_in_r²SCAN": "1 Cu at 1.82 Å, 2 Hf at 2.16 to 2.23 Å and 1 Mg at 2.24 Å", "Bader_charge_in_r²SCAN_e": -1.16, "against": "the line of O on the same kind of site in the perfect crystal", "note": "With the hole the lowest empty level lies only 0.16 eV in r²SCAN and 0.14 eV in PBEsol above the highest filled one, at this k-point. So some charge may have fallen towards that hole, or another final state may lie close by, and this shift is less sure.", "shift_eV": {"r²SCAN": 0.65, "HSE06": 0.8, "PBEsol": 0.59}, "shift_from_the_mean_line_of_all_its_sites_eV": {"r²SCAN": 0.4, "HSE06": 0.54, "PBEsol": 0.35}, "agreement_between_methods": "The three methods agree on the sign. They span 0.21 eV, or 31% of their mean size.", "parts_in_r²SCAN_eV": {"initial_state": 1.23, "screening": -0.58}, "alignment_and_images_included_in_r²SCAN_eV": 0.17, "reference_sites_in_r²SCAN": [{"share": 0.5, "neighbours": "4 Hf at 2.14 to 2.25 Å", "Bader_charge_e": -1.36, "shift_from_the_mean_eV": 0.24}, {"is_this_atom's": true, "share": 0.5, "neighbours": "3 Hf at 2.04 to 2.14 Å", "Bader_charge_e": -1.3, "shift_from_the_mean_eV": -0.24}]}], "structure_in_r²SCAN": {"shape": "One Mg lies 0.38 Å from a 7-fold site of Hf, with 7 O at 2.02 to 2.58 Å and 1 Cu at 2.51 Å. One Cu lies between the sites, with 4 O at 1.82 to 1.85 Å, 1 Mg at 2.51 Å and 1 Hf at 2.64 Å. Those two atoms are 2.51 Å apart.", "largest_force_eV_per_Å": 0.03, "triplet_above_the_closed_shell_at_this_structure_and_k_point_eV": 1.3, "nearest_and_most_shifted_atoms": {"columns": "atom, x, y and z (Å from the defect's middle), Bader charge (e), and initial-state shift (eV; Cu 2p, Hf 4f, Mg 2p and O 1s) from its own site in the perfect crystal, or for one of the defect's own atoms from its reference", "rows": ["Mg1 0.868 0.084 -0.899 +1.70 +0.74", "Cu2 -0.868 -0.084 0.899 +1.15 +8.00", "O3 -0.488 1.525 0.147 -1.16 +1.23", "O4 -1.031 -0.879 -0.734 -1.19 +1.18", "O5 -1.422 -1.651 1.703 -1.19 +1.57", "O6 -0.944 0.715 2.570 -1.19 +1.53", "O7 1.827 -1.435 -1.827 -1.38 -0.16", "O8 2.330 1.290 -1.620 -1.40 -0.34", "O9 -0.062 0.800 -2.556 -1.32 -0.26", "O10 1.333 -1.297 0.842 -1.38 -0.18", "O11 1.901 1.289 1.141 -1.34 -0.35", "Hf12 -2.892 -0.288 2.586 +2.62 +0.44", "O13 -3.317 1.171 1.084 -1.36 +0.33", "Hf14 0.343 2.370 2.031 +2.66 +0.28", "Hf15 -2.272 -2.517 -0.161 +2.66 +0.44", "Hf16 3.337 -0.268 -2.768 +2.67 -0.02", "O17 -3.758 1.241 3.707 -1.35 +0.43", "O18 -4.310 -1.448 3.503 -1.34 +0.40"]}, "references": {"Cu_Hf(-3)": "One Cu lies 0.73 Å from a 7-fold site of Hf, with 4 O at 1.96 to 2.48 Å.", "Mg_Hf(-2)": "One Mg lies on a 7-fold site of Hf, with 7 O at 2.01 to 2.49 Å."}, "primitive_cell_Å": ["5.1136 0.0000 -0.0068", "0.0000 5.1816 0.0000", "-0.8647 0.0000 5.2237"], "supercell_matrix": [[-1, 2, -1], [1, 2, 1], [2, -1, -1]], "nearest_image_Å": 12.4}, "run_times": ["r²SCAN relaxation in VASP, with core levels and a triplet's single point, 3 runs (144 to 145 atoms): 905 to 3,014 s each on 16 vCPUs (AMD EPYC, Intel Xeon).", "r²SCAN relaxation of the perfect cell in VASP, with core levels (144 atoms): 401 s on 16 vCPUs (AMD EPYC).", "r²SCAN single point in VASP, and its Bader charges in critic2, 4 runs (144 to 145 atoms): 417 to 809 s each on 16 vCPUs (AMD EPYC).", "r²SCAN single points without a core hole and with each, in VASP, from a semilocal warm-up, 4 runs (144 to 145 atoms): 464 to 6,632 s each on 16 vCPUs (AMD EPYC, Intel Xeon).", "HSE06 single point without a core hole, in VASP, from a semilocal warm-up, 3 runs (144 to 145 atoms): 1,344 to 1,838 s each on 16 vCPUs (AMD EPYC, Intel Xeon).", "HSE06 single point with a core hole, in VASP, from a semilocal warm-up, 5 runs (144 to 145 atoms): 1,078 to 2,778 s each on 16 vCPUs (AMD EPYC, Intel Xeon).", "PBEsol single points without a core hole and with each, in VASP, from a semilocal warm-up, 3 runs (144 to 145 atoms): 318 to 998 s each on 16 vCPUs (AMD EPYC, Intel Xeon).", "PBEsol single point without a core hole, in VASP, from a semilocal warm-up (144 atoms): 178 s on 16 vCPUs (AMD EPYC)."]}